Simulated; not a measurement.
{"formula": "SeO2", "space_group": "Pmc2_1", "property": "point defect", "of": {"defect": "interstitial H"}, "method": {"name": "HSE06 supercell at one k-point, with the atoms held where r²SCAN+rVV10 left them after a search in PBEsol, and corrected for its size", "program": "VASP 6.6.1, with our DFT code for the band gap and the permittivities, and pydefect 0.10.1 for the correction", "known_error": "This sort of defect wasn't checked systematically, but donors' levels deeper than 0.1 eV were 0.3 eV from measured ones on average, and anion vacancies' 0.5 eV."}, "notes": ["Charges from +1 to −1 were calculated, in a supercell of 72 atoms whose images lie 10.0 Å apart. There, at one mean-value k-point, away from Γ, VASP relaxed eleven defect structures with PBEsol, and then, with r²SCAN+rVV10, the best at each charge that the defect held. A relaxation stops, often at its first step in the second functional, once it is predicted to gain under 4 meV more in the first or 8 meV in the second, and that gain is counted. One that runs out of steps may have up to 50 meV left. The size correction (after Kumagai and Oba) uses a static permittivity of 5.9 to 17.6 by axis.", "Only its likeliest places were calculated, so a lower one may have been missed. Only the nearest neighbours are listed, so longer bonds may be left out.", "The remaining notes are on the crystal's structure and ground state.", "The gap in r²SCAN+rVV10 is typically 20 to 30% too narrow, by our tests."], "caution": "Some of these results are doubtful; see the notes after them.", "structure": {"cell": {"a": 5.082, "b": 4.487, "c": 7.329}, "sites": [["Se", "2a", 0, 0.1265, 0], ["Se", "2b", 0.5, 0.2542, 0.3788], ["O", "2a", 0, 0.2679, 0.205], ["O", "2b", 0.5, 0.3906, 0.9222], ["O", "4c", 0.2506, 0.1493, 0.5427]], "relaxed_in": "r²SCAN+rVV10", "starting_structure": "a calculated one from the Materials Project"}, "values": {"host_band_gap_eV": 5.2, "stable_charges": [1, -1], "further_charges_may_be_stable": true, "transition_levels": [{"charges": "+1/-1", "above_valence_band_eV": 3.33, "below_conduction_band_eV": 1.86}]}, "ground_state": {"method": "r²SCAN+rVV10", "program": "our DFT code", "energy_above_hull_meV_per_atom": 0, "magnetic_order": "none"}, "notes_on_the_results": {"notes": ["The perfect crystal gains by a distortion that a defect or a carrier set off in another calculation, so it is probably unstable at 0 K, and these numbers are for the undistorted form.", "VASP then ran HSE06 on four of the defect's structures and on the perfect cell, with the atoms held. Those are the states that were stable in r²SCAN or might become so, and the hybrid hasn't tested any other charge. The valence-band top is the perfect cell's highest level, moved by r²SCAN's step from its k-point to the true top, and the gap of 5.2 eV is HSE06's by our DFT code.", "As the Fermi level rises through the gap, the defect's charge goes from +1 to −1. (+1/−1) lies 3.33 eV above the valence-band top and 1.86 eV below the conduction-band bottom. It takes more than one electron at once, but there the charge 0 lies 0.03 eV higher, so near that a negative U isn't shown.", "Counting from the valence-band top, the study from r²SCAN+rVV10's energies, in the same gap, has (+1/0) at 3.23 eV; (0/−1) at 3.26 eV.", "At a charge of +1, it has 1 O at 1.00 Å. At a charge of −1, it has 1 O at 1.00 Å, and one O atom has moved 1.2 Å off its site.", "At a charge of 0 and −1 at least one starting structure didn't settle, or rearranged the whole cell, and is left out. In r²SCAN+rVV10 the lowest state at a charge of −1 came from the proton's own structure, and lies 0.28 eV below the best from the other starting structures. From +1 to that state the H stays bonded to O, and one Se–O bond lengthens from 1.87 to 3.00 Å.", "HSE06 often makes so wide a gap too narrow, by a few tenths of an eV or, in the widest, by over 2 eV, so levels may lie further from one edge or both than is given, and one just inside the true gap may be missed."]}, "run_times": {"this_property": ["Our DFT code, r²SCAN single point, 2 runs (12 atoms): 5 s (72 k-points) and 14 s (240 k-points) on 4 vCPUs.", "Our DFT code, r²SCAN single point with band energies, 3 runs (12 atoms): from 12 s (120 k-points, bands at 4 k-points) to 14 s (72 k-points, bands at 21 k-points) on 4 vCPUs, summing to 39 s.", "Our DFT code, HSE06 single point with band energies (12 atoms, 54 k-points, bands at 5 k-points): 38 s on 16 vCPUs (AMD EPYC).", "Our DFT code, r²SCAN DFPT Γ-point phonons, permittivity and Born charges with their ground state (12 atoms, 72 k-points, further k-points of its own for the field's response): 2.2 min on 4 vCPUs (Intel Xeon 6975P-C).", "pydefect, finite-size charge corrections, 15 runs: 3 to 4 s each on 4 vCPUs (AMD EPYC), summing to 47 s.", "Its runs, timed or not, include those on the perfect crystal, and the semilocal search for the defect's structures."]}}